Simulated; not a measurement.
{"formula": "Bi2O2(AsO4)", "space_group": "P2_1/c", "property": "band gap", "method": {"name": "HSE06, without phonons or spin–orbit coupling", "program": "dft", "known_error": "In our tests HSE06 left no gap in two magnets that are measured to have one of about 1 eV or more."}, "notes": ["The calculation keeps the crystal's symmetry, so it could miss a gap that needs orbitals or charges to order, or atoms to pair.", "The remaining notes are on the crystal's structure and ground state.", "Without a U, r²SCAN can turn an insulating oxide or halide with moments into a metal.", "r²SCAN can give a metal moments that are too large, or that the real one lacks, and can choose the wrong order."], "caution": "Some of these results are doubtful; see the notes after them.", "structure": {"cell": {"a": 6.984, "b": 7.131, "c": 10.607, "beta": 106.95}, "sites": [["Bi", "4e", 0.1064, 0.1426, 0.3237], ["Bi", "4e", 0.2376, 0.6046, 0.5153], ["As", "4e", 0.3807, 0.0645, 0.6712], ["O", "4e", -0.0016, 0.5877, 0.6082], ["O", "4e", 0.0558, 0.7125, 0.8568], ["O", "4e", 0.2221, 0.6198, 0.1242], ["O", "4e", 0.335, 0.1408, 0.811], ["O", "4e", 0.3398, 0.2082, 0.5397], ["O", "4e", 0.3745, 0.5111, 0.771]], "relaxed_in": "r²SCAN", "starting_structure": "a calculated one from the Materials Project"}, "values": {"band_gap_eV": 0.0, "sizes_of_the_largest_moments_within_atomic_spheres_μB": {"O": 0.41}}, "ground_state": {"method": "r²SCAN", "program": "dft", "energy_above_hull_meV_per_atom": 104, "band_gap_eV": 0.0, "band_gap_with_spin_orbit_eV": 0.0, "magnetic_order": "ferromagnetic", "kind_of_order_is_decided_in_this_method": false}, "notes_on_the_results": {"notes": ["It isn't counted as a half-metal in HSE06: the majority spin has a gap of 4.97 eV, but the Fermi level lies at or beyond its lower edge.", "HSE06's run for the gap ends with other moments than the ground state's: the net moment per formula unit goes from 0.14 to 0.97 μB and the moment on one O goes from 0.07 to 0.41 μB.", "The remaining notes are on the crystal's structure and ground state.", "The magnetic order is undecided, since the lowest states are too close to rank with confidence.", "The ground state's Fermi level lies about 0.4 eV below a gap of about 3.8 eV, with 4 holes between them for every 36 atoms.", "The moments vanish in a run with spin–orbit coupling, so the magnetic order that is given may exist only without it."]}, "run_times": {"this_property": ["HSE06 single point with band energies (36 atoms, 36 k-points, bands at 12 k-points, spin-polarised): 3.8 min on 32 vCPUs (Intel Xeon)."]}}